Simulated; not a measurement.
{"step": "CHC* → C2* + H*", "face": "CsCl-type RuSi(110)", "about": "Part of a network of reactions for the thermal atomic layer deposition of RuSi on itself. The slab was cut from the crystal at rev-vdW-DF2's lattice (a = 2.931 Å), and is 6.3 Å thick, with its lowest 50% of atoms held and Ru and Si outermost. In rev-vdW-DF2 it had the lowest surface energy of 8 endings of 5 low-index faces that aren't polar, each in its smallest cell, at chemical potentials midway between those of the film's equilibria with its two neighbouring solids. In rev-vdW-DF2's tests of this slab with Cl, CO and an adatom, a finer k-mesh than the energies' moved an energy of adsorption by up to 0.03 eV (1.5%), a wider cell (where the site was the same) by 0.02 eV (1.1%), and more held layers by 0.04 eV (2.2%), where the percentages are of those energies' mean size. The film is taken to be this form of the crystal, though it may grow in another, or be amorphous.", "method": "Plane-wave PAW DFT in our DFT code. rev-vdW-DF2 made the structures and vibrations, from starts that learned potentials proposed, and r²SCAN+rVV10, optB88-vdW and RPBE are single points on those structures. optB88-vdW is close kin to rev-vdW-DF2, so their agreement shows little, and RPBE has no dispersion, so it binds large fragments too weakly. A star marks what is adsorbed. Each fragment is alone in its cell on a clean face, where a film that grows is crowded and rough. Energies are electronic, with no zero-point energy unless they say so. The slab is Ru32Si32, with its lowest 32 atoms held, in a cell of 0.97 nm² by 22.5 Å, with a dipole correction. Its k-mesh is 2×2 shifted for structures and 3×3 for energies, which are extrapolated from a Gaussian smearing of 0.2 eV. Each energy had a search for lower electronic states. rev-vdW-DF2's also tested for a magnet, and the other methods have spin only where it found one. Wavenumbers are with the slab held still, so by the reduced mass the stretch of a bond to one of its atoms is too low, by up to about half where that atom is much the lighter. Reactants and products are each at their lowest found, and apart, from runs that aren't among those timed here. Atoms count as bonded within 1.22 times the sum of their covalent radii plus 0.1 Å, and hollows of different stacking aren't told apart.", "search": "The learned potential PET-MAD began 18 scans and 40 guesses with the bonds half made, and refined the lowest, which it also tried at 24 other places. Another learned potential climbed from 32 copies of the lowest tops. DFT tried 2 of the lowest paths, and a lower one may exist. Moves between sites and conformers are taken to be faster than the step. One calculator jumped between all these structures, which is the likely cause of any warning on its trajectory's energy.", "known_errors": ["Against 15 barriers of small molecules on Ru, Rh, Ir and NiAl, derived from measurements (three are those of functionals that match molecular beams, one of them RPBE), the mean absolute error was 0.41 eV (46% of the mean size) in rev-vdW-DF2, 0.50 (55%) in r²SCAN+rVV10, 0.35 (39%) in optB88-vdW and 0.16 (18%) in RPBE. On average rev-vdW-DF2 put the 7 from the gas 0.56 eV (77%) too low, the 5 splittings on the surface 0.29 eV (31%) too low and the 3 recombinations 0.28 eV (22%) too high. In rev-vdW-DF2, 29 differences between them of over 0.2 eV (0.87 on average) were 58% off, and 86% had the right sign. So rev-vdW-DF2 missed our pass mark (0.2 eV and 25%, with differences under 50% off and 85% right in sign). RPBE met it. Trends between faces are barely tested. No measured case had a halogen, a precursor or a large ligand, or was on Mo or a silicide.", "A random 162 steps were searched again on PET-MAD alone, about three times as hard and from another seed. In rev-vdW-DF2 its top was over 0.1 eV lower (about 14% of a typical barrier) in 24, and that much higher in 11. Only 10 of the lower ones were converged saddles that lead to the products, and those were at most 0.5 eV lower.", "As a test of the program alone, VASP made r²SCAN+rVV10 single points on the same structures for 1099 steps of smaller fragments without spin. Its barriers differed from our DFT code's by a mean 0.004 eV (0.6% of their mean size), and by at most 0.03."], "outcome": "The top is a saddle that was converged on DFT's forces, with a negative curvature along its mode. DFT relaxations from its two sides gave the structures before and after it. Those could stop at 0.05 eV/Å, so either may be a shelf and no true minimum.", "top_above_the_reactants_eV": {"rev-vdW-DF2": 1.57, "r²SCAN+rVV10": 1.71, "optB88-vdW": 1.4, "RPBE": 1.6, "range": "0.31 eV, 20% of their mean size (0.31 eV without RPBE)"}, "reaction_energy_eV": {"rev-vdW-DF2": 0.86, "r²SCAN+rVV10": 0.96, "optB88-vdW": 0.74, "RPBE": 0.86, "range": "0.22 eV, 26% of their mean size (0.22 eV without RPBE)", "signs": "agree"}, "rates": {"about": "By transition-state theory, at kT/h over the highest in free energy of the top and the two sides, with no tunnelling, diffusion or count of equivalent paths. Where two fragments meet, a constant is per site, and is to be multiplied by both coverages. The adsorbate's atoms vibrate harmonically on a rigid slab, with imaginary modes and those under 50 cm⁻¹ raised to that, which understates the entropy of what is loosely bound.", "°C": [200, 300, 400], "forward": {"rev-vdW-DF2_zero_point_change_to_the_top_eV": -0.13, "rev-vdW-DF2_prefactor_over_the_top_at_300_°C_per_s": "4.7e+12", "log10_rate_constant_per_s": {"rev-vdW-DF2": [-2.7, 0.1, 2.0], "r²SCAN+rVV10": [-4.2, -1.2, 0.9], "optB88-vdW": [-0.9, 1.5, 3.2], "RPBE": [-3.0, -0.2, 1.7], "range": [3.3, 2.7, 2.3], "range_without_RPBE": [3.3, 2.7, 2.3]}}, "backward": {"rev-vdW-DF2_zero_point_change_to_the_top_eV": -0.01, "rev-vdW-DF2_prefactor_over_the_top_at_300_°C_per_s": "3.7e+12", "log10_rate_constant_per_s": {"rev-vdW-DF2": [5.2, 6.5, 7.4], "r²SCAN+rVV10": [4.8, 6.1, 7.1], "optB88-vdW": [5.7, 6.9, 7.7], "RPBE": [4.8, 6.2, 7.1], "range": [0.9, 0.8, 0.6], "range_without_RPBE": [0.9, 0.8, 0.6]}}}, "in_rev-vdW-DF2": {"apart": {"CHC*": "C to 2 Ru and 1 Si; C to 2 Ru", "C2*": "C to 2 Ru and 1 Si (×2)", "H*": "H to 1 Ru"}, "along_the_path": {"before": {"eV_against_the_top_on_the_structures_mesh": -1.6, "parting_C2–H3_Å": 1.09, "bonded": "C to 2 Ru and 1 Si; C to 2 Ru"}, "top": {"eV_against_the_top_on_the_structures_mesh": 0.0, "parting_C2–H3_Å": 1.5, "bonded": "C to 2 Ru and 1 Si (×2); H to 1 Ru"}, "after": {"eV_against_the_top_on_the_structures_mesh": -0.58, "parting_C2–H3_Å": 2.9, "bonded": "C to 2 Ru and 1 Si (×2); H to 2 Ru"}}, "at_the_top": {"bonds_to_the_slab_Å": {"C1–Si(s)": [1.84], "C1–Ru(s)": [2.07, 2.26], "C2–Si(s)": [1.93], "C2–Ru(s)": [2.14, 2.32], "H3–Ru(s)": [1.7]}, "own_bonds_Å": {"C1–C2": 1.38}, "bader_charge_e": -1.82, "bader_charges_e": {"C1": -1.01, "C2": -0.81, "H3": 0.0}, "work_function_eV": {"clean": 5.14, "with_it": 5.02}, "d_band_centre_of_the_bonded_atoms_when_clean_eV": -1.33, "largest_move_of_a_slab_atom_Å": 0.92, "wavenumbers_cm-1": "878i 325 380 410 462 538 676 1329 1681", "structure_Å": "C1 0.00 0.00 1.29; C2 -0.88 1.05 1.46; H3 -0.06 2.31 1.46; Si(s) 1.54 -0.89 0.82; Ru(s) 0.45 1.76 -0.07; Ru(s) -1.37 -0.53 -0.17; Si(s) -2.48 1.74 0.64"}}, "notes_on_the_results": {"doubts": ["The top moves an atom of the slab by 0.92 Å, so it doesn't simply lie on the face as that was cut."]}, "run_times": ["a search for a fragment's poses with the learned potential PET-MAD (67 atoms): 129 s on 16 vCPUs (AMD EPYC).", "a search for a step's saddles with the learned potential PET-MAD (67 atoms): 621 s on 16 vCPUs (AMD EPYC).", "rev-vdW-DF2 search for a saddle and its ends in our DFT code, with the learned potential PET-MAD choosing the steps (67 atoms): 1,269 s on 16 vCPUs (Intel Xeon).", "rev-vdW-DF2 relaxation of a slab in our DFT code (64 atoms): 22 s on 16 vCPUs (AMD EPYC).", "rev-vdW-DF2 single point on a slab in our DFT code, with a search for lower electronic states, 3 runs (64 to 67 atoms): 13 to 177 s each on 16 vCPUs (AMD EPYC).", "r²SCAN+rVV10 single point on a slab in our DFT code, with a search for lower electronic states, 2 runs (64 to 67 atoms): 57 to 316 s each on 16 vCPUs (AMD EPYC, Intel Xeon).", "optB88-vdW single point on a slab in our DFT code, with a search for lower electronic states, 2 runs (64 to 67 atoms): 25 to 33 s each on 16 vCPUs (AMD EPYC).", "RPBE single point on a slab in our DFT code, with a search for lower electronic states, 2 runs (64 to 67 atoms): 15 to 44 s each on 16 vCPUs (AMD EPYC, Intel Xeon).", "searches for saddles and their ends with a learned potential, and not DFT (67 atoms): 19 s on one shared H100.", "rev-vdW-DF2 force constants of an adsorbate by finite differences in our DFT code (67 atoms): 663 s on 16 vCPUs (Intel Xeon)."]}